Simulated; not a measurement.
{"formula": "LiTlMoF6", "space_group": "C2", "property": "magnetic ground state among collinear orders", "method": {"name": "r²SCAN+U (U = 2.7 eV on Mo)", "program": "dft", "known_error": "On oxides and halides with a U in our tests, it told rightly whether a magnet has a net moment or is an antiferromagnet in 158 of 184, missed measured ordered moments by 0.3 μB on average, and gave an order to 10 of 11 that really have none. Its competing phases and elements may have used any of our builds. Put on one zero, their energies agreed within 0.13 meV per atom in nine of ten, but about one magnetic run in fifty ended in another state."}, "notes": ["The moments are spins alone, and a site's is that within a sphere whose radius is about 0.4 of its atom's shortest bond. That holds only a third to three quarters of a 4d or 5d ion's spin.", "A label such as F3 counts that element's sites, in the structure's order.", "The values with spin–orbit coupling rest on a further run, with no atom moved and the spins started along c. All the others leave it out.", "The gap in r²SCAN+U may be too narrow, but a U on Mo or W can also open a gap in a crystal that is really a metal."], "caution": "Some of these results are doubtful; see the notes after them.", "structure": {"cell": {"a": 5.446, "b": 9.051, "c": 6.053, "beta": 91.26}, "sites": [["Li", "2a", 0, 0, 0], ["Tl", "2b", 0, 0.3135, 0.5], ["Mo", "2a", 0, 0.6568, 0], ["F", "4c", 0.1308, 0.8234, 0.174], ["F", "4c", 0.1846, 0.5214, 0.1873], ["F", "4c", 0.1942, 0.143, 0.1788]], "relaxed_in": "r²SCAN+U (U = 2.7 eV on Mo)", "starting_structure": "a calculated one from the Alexandria database"}, "values": {"magnetic_order": "ferromagnetic", "kind_of_order_is_decided_in_this_method": false, "net_moment_μB_per_formula_unit": 2.0, "magnetisation_T": 0.16, "site_moments_μB": {"Mo": 1.09, "F3": 0.04}, "with_spin_orbit": {"sizes_of_spin_moments_μB": {"Mo": 1.09}, "net_spin_moment_μB_per_formula_unit": 2.0}, "without_it_on_the_same_k_points": {"sizes_of_spin_moments_μB": {"Mo": 1.09}, "net_spin_moment_μB_per_formula_unit": 2.0}, "list_of_orders": [{"order": "parallel spins", "energy_meV_per_magnetic_atom": 0}, {"order": "spins opposed in none of the Mo–Mo pairs at 5.28 Å and all at 6.05 Å", "energy_meV_per_magnetic_atom": 0.1}, {"order": "spins opposed in half of the Mo–Mo pairs at 5.28 Å and none at 6.05 Å", "energy_meV_per_magnetic_atom": 0.2}, {"order": "spins opposed in all of the Mo–Mo pairs at 5.28 Å and all at 6.05 Å", "energy_meV_per_magnetic_atom": 0.2}]}, "ground_state": {"method": "r²SCAN+U", "program": "dft", "energy_above_hull_meV_per_atom": 24}, "notes_on_the_results": {"notes": ["By their coarse meshes of k-points, the list's energies can be several meV off.", "The lowest orders that were compared lie within 1 meV per magnetic atom of each other, so in this method the crystal would order only below about 10 K, if at all, unless other pairs of spins couple more strongly.", "The magnetic order is undecided, since the lowest states are too close to rank with confidence. One of them has opposed spins and no net moment, and the values are for another.", "This is the lowest state found from seven collinear starts. The list's distances and energies, per Mo, are from rougher runs with fewer k-points, on the structure relaxed from parallel spins. With the full k-points, and relaxed only where that promised a gain, the best other state lies 0.1 meV per Mo higher. The gap depends on the order: in r²SCAN+U and on the same k-points, another state, with opposed spins and no net moment, has a gap that is 0.13 eV wider. The list leaves out further states, from +0.2 up.", "The electrons with a U may settle in several states, and this is the lowest that a search found in this cell."]}}